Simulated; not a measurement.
{"material": "amorphous SiO₂/largely crystalline HfO₂ with an oxide layer of 50% Dy and 50% Po", "family": "dipole layers between amorphous silica and largely crystalline hafnia", "design": {"dopant": "Dy", "codopant": "Po", "share": 50}, "added_cations_1e14_per_cm2": {"Dy": 3.63, "Po": 3.63}, "method": "Learned potentials made this structure. NEP89 quenched the two films, and PET-MAD relaxed them, and then, with every mass set to 25 u, melted the middle of the stack at 5000 K, held it at 3200 K for 4.5 ps, cooled it to 1400 K in 9 ps and then to 100 K, and relaxed it. r²SCAN in our DFT code at 500 eV (PAW, Γ point, dipole correction) then relaxed it for up to 12 steps, towards 0.12 eV/Å. Atoms tagged 0 stayed where the potentials put them, and those tagged 2 moved as one body. The undoped stacks' and crystalline oxides' values were calculated beforehand in our DFT code, with the same PAW files. A threshold shift is the vacuum step of a blank, which is the same stack with a layer of HfO₂, less this stack's. The learned potential is poor for open 4f shells, so it melted Y in place of Dy, and only the DFT relaxation tells the two apart. There Dy is trivalent, with its 4f electrons held in the core, so their levels are left out of the gap.", "check_against_measurements": "This method missed its check: for six elements, differences between mean shifts were 0.32 V off, where 0.25 was allowed and predicting no change gives 0.44. That supports a large change's direction, and not its size. The other quantities are unchecked. Measured with Dy alone, in other stacks: about −0.25 V from a 1 nm cap, of which an unknown share reached the interface (Van Elshocht et al., Journal of Vacuum Science and Technology B 27, 209, 2009). No measured shift was compared for Po.", "limits": "There is no silicon channel, gate metal or fixed charge, and the layer was put at the interface by hand. The potentials have no explicit long-range electrostatics. PET-MAD's energies favour large dipoles more than r²SCAN's do, so it probably exaggerates differences between layers. The slab's free faces can set its gap. The melt's height is fixed by an assumed volume for each oxide, which the added thickness mostly repeats.", "note": "This is one small glass. Its step scatters from glass to glass by 0.6 to 1.2 V, depending on the layer, so only the mean of many is a prediction. A state's shares are as our DFT code divides it among the atoms, and another division would give other shares.", "caution": "Some of these results are doubtful; see the notes after them.", "zero_of_the_shifts": "The blank only adds HfO₂ to HfO₂, which should shift nothing, yet its vacuum step lies 0.26 ± 0.05 V from that of the stack with no layer, for an unknown cause. So the zero of these shifts is unsure by about that much, and those from the blank were mostly more negative than the measured ones.", "threshold_shift_of_all_cells_V": {"mean": -0.681, "standard_error": 0.073, "cells": 126, "mean_from_the_stack_with_no_layer": -0.402}, "r2SCAN": {"vacuum_step_hafnia_less_silica_eV": -0.876, "slab_gap_eV": 2.677, "highest_filled_state_shares": {"O": 0.94, "Si": 0.0, "Hf": 0.05, "Po": 0.0, "Dy": 0.0}, "lowest_empty_state_shares": {"O": 0.48, "Si": 0.05, "Hf": 0.01, "Po": 0.46, "Dy": 0.0}, "threshold_shift_V": -0.092, "largest_force_left_eV_per_angstrom": 1.457, "dopants": {"Dy": {"effective_coordination_number": 5.66, "oxygen_bond_angstrom": 2.279, "share_of_its_oxygens_on_Si": 0.32, "share_of_its_oxygens_on_Hf": 0.64}, "Po": {"effective_coordination_number": 3.41, "oxygen_bond_angstrom": 2.042, "share_of_its_oxygens_on_Si": 0.38, "share_of_its_oxygens_on_Hf": 0.23}}, "Si_O_Si_bridges": 41, "oxygens_on_one_Si": 14, "O_O_bonds": 0}, "structure_from_the_learned_potentials": {"cell_angstrom": [10.5, 10.5, 30.0], "elements": "O O O Si O O Si O O Si Si Si O O Si Si O Si O Si O Si Si Si O O Si O Si O O O Si Si O O Si O O Si O O Si O O O O O O O O O O Si O Si Si O O Si O O O O O O O O Si O O O O Hf Hf O O O O O O O O Hf Hf O O Hf O O O Hf O O O O Hf Hf O O O O Hf O Hf O O O Hf O Hf Hf O O O O O Hf Hf Hf O O O Hf Hf O O Hf O Hf O O O Hf O Hf O O O O Hf O Hf O Po O Po Dy Po O O O O Dy O O Dy O Dy O Po O O O O O", "tags": "0110111100111100010000100000110111010111101111010000110011100111100010102121122122212112121111111122221112222122121112211221221112222211211222111111111111111111111111", "positions_angstrom": [[9.99, 1.163, 5.67], [7.11, 0.997, 11.412], [7.687, 3.554, 18.791], [6.334, 0.602, 7.46], [10.317, 7.965, 9.556], [6.667, 6.545, 12.347], [6.638, 4.898, 12.34], [0.621, 8.893, 11.806], [8.33, 4.993, 8.163], [7.31, 4.896, 9.427], [0.397, 1.538, 9.537], [3.733, 7.563, 9.604], [1.016, 0.373, 14.633], [1.823, 2.169, 10.021], [10.016, 8.405, 8.051], [2.273, 7.023, 7.28], [2.165, 5.665, 6.382], [7.282, 7.38, 11.134], [5.89, 4.426, 8.746], [10.462, 2.546, 6.459], [2.137, 4.033, 8.452], [7.879, 7.685, 6.237], [3.882, 5.444, 11.635], [8.198, 4.75, 6.546], [9.816, 9.944, 7.55], [5.176, 10.099, 6.908], [4.969, 8.501, 7.13], [7.59, 0.715, 6.442], [3.831, 3.904, 17.28], [0.955, 4.739, 13.824], [8.616, 7.689, 7.674], [2.278, 3.837, 19.471], [0.732, 3.62, 12.63], [9.799, 8.584, 10.925], [2.608, 6.528, 8.805], [9.708, 1.903, 10.55], [9.007, 10.452, 6.225], [1.733, 2.412, 13.05], [3.425, 4.256, 10.655], [7.315, 10.24, 10.392], [2.421, 0.078, 12.265], [3.49, 7.952, 6.686], [0.292, 0.149, 16.105], [4.469, 6.649, 10.698], [8.909, 9.886, 10.551], [2.756, 6.196, 12.498], [8.546, 9.016, 5.473], [7.891, 1.709, 14.43], [6.987, 0.029, 8.825], [0.841, 7.789, 7.329], [8.214, 6.169, 5.703], [1.482, 3.083, 6.099], [5.029, 4.682, 12.46], [2.236, 0.974, 13.658], [6.249, 7.796, 6.392], [5.566, 3.624, 7.347], [2.06, 3.751, 10.026], [7.244, 6.514, 9.786], [0.965, 10.478, 9.792], [2.477, 4.132, 6.867], [10.492, 2.224, 8.042], [2.721, 7.459, 18.757], [6.61, 8.858, 10.931], [2.912, 8.783, 10.329], [7.337, 4.281, 10.94], [5.664, 2.043, 7.66], [4.088, 3.887, 6.719], [4.992, 8.235, 8.719], [1.804, 9.757, 11.006], [6.736, 4.058, 6.299], [0.94, 4.264, 11.146], [9.41, 3.754, 6.116], [3.654, 0.369, 22.513], [9.029, 0.439, 20.448], [2.242, 5.626, 22.998], [0.333, 1.459, 17.048], [2.517, 9.157, 20.786], [8.863, 2.127, 24.477], [8.865, 9.123, 24.479], [2.421, 5.913, 20.858], [1.127, 0.376, 22.713], [6.378, 3.877, 22.713], [0.805, 9.127, 24.525], [7.351, 0.173, 15.759], [10.158, 0.375, 24.105], [2.856, 2.611, 17.08], [7.868, 5.649, 20.897], [2.243, 9.126, 22.998], [2.801, 7.132, 15.106], [8.864, 5.627, 24.48], [4.841, 4.424, 16.135], [8.86, 3.908, 20.315], [7.749, 2.132, 20.912], [6.429, 9.812, 14.286], [4.811, 3.43, 18.529], [5.112, 9.11, 20.657], [4.09, 7.317, 20.385], [6.442, 2.038, 19.039], [8.906, 7.37, 22.52], [3.613, 9.124, 24.471], [8.906, 0.371, 22.522], [0.804, 2.127, 24.526], [1.438, 9.024, 18.984], [4.949, 5.522, 20.532], [1.474, 5.699, 19.084], [6.379, 0.378, 22.712], [3.653, 3.873, 22.515], [1.125, 3.876, 22.71], [4.906, 7.376, 24.1], [5.31, 7.53, 18.662], [7.494, 9.127, 23.005], [2.241, 2.127, 22.997], [7.831, 9.101, 20.853], [6.052, 2.126, 24.526], [4.243, 9.115, 16.1], [8.073, 7.565, 18.793], [0.141, 7.331, 18.716], [4.906, 0.375, 24.098], [10.158, 3.875, 24.104], [1.378, 2.194, 18.791], [5.12, 2.061, 20.622], [1.128, 7.375, 22.712], [6.379, 7.377, 22.714], [4.02, 3.812, 20.478], [4.906, 3.876, 24.099], [6.053, 5.625, 24.527], [3.55, 0.954, 14.548], [6.573, 9.045, 19.072], [2.48, 1.853, 20.799], [7.493, 2.127, 23.004], [3.611, 2.124, 24.468], [3.613, 5.627, 24.47], [0.806, 5.625, 24.524], [10.158, 7.375, 24.104], [2.462, 0.345, 18.655], [9.148, 7.196, 20.381], [3.655, 7.372, 22.513], [5.14, 0.264, 18.701], [10.2, 2.105, 19.938], [8.903, 3.874, 22.522], [7.494, 5.627, 23.006], [6.053, 9.128, 24.526], [3.87, 0.314, 20.394], [8.367, 4.652, 16.354], [1.306, 6.777, 13.906], [6.205, 1.609, 16.687], [10.262, 4.233, 16.048], [4.004, 0.695, 16.736], [4.838, 8.552, 14.212], [7.313, 4.278, 13.597], [7.21, 9.132, 17.035], [10.28, 5.412, 20.295], [0.784, 9.345, 16.999], [9.236, 7.981, 17.0], [8.827, 7.573, 11.687], [2.938, 5.249, 17.543], [4.321, 6.869, 16.843], [9.696, 3.186, 12.931], [6.743, 3.556, 15.449], [10.334, 9.476, 20.067], [8.891, 1.337, 12.548], [5.708, 7.046, 15.116], [9.305, 10.054, 15.738], [7.76, 0.436, 18.919], [0.03, 6.319, 15.784], [0.306, 4.162, 18.013]]}, "structure_after_r2SCAN": {"cell_angstrom": [10.5, 10.5, 30.0], "elements": "O O O Si O O Si O O Si Si Si O O Si Si O Si O Si O Si Si Si O O Si O Si O O O Si Si O O Si O O Si O O Si O O O O O O O O O O Si O Si Si O O Si O O O O O O O O Si O O O O Hf Hf O O O O O O O O Hf Hf O O Hf O O O Hf O O O O Hf Hf O O O O Hf O Hf O O O Hf O Hf Hf O O O O O Hf Hf Hf O O O Hf Hf O O Hf O Hf O O O Hf O Hf O O O O Hf O Hf O Po O Po Dy Po O O O O Dy O O Dy O Dy O Po O O O O O", "tags": "0110111100111100010000100000110111010111101111010000110011100111100010102121122122212112121111111122221112222122121112211221221112222211211222111111111111111111111111", "positions_angstrom": [[9.99, 1.163, 5.67], [7.171, 1.004, 11.389], [7.49, 3.342, 18.011], [6.334, 0.602, 7.46], [10.298, 7.91, 9.541], [6.743, 6.486, 12.339], [6.71, 4.845, 12.368], [0.652, 8.908, 11.71], [8.33, 4.993, 8.163], [7.31, 4.896, 9.427], [0.459, 1.478, 9.472], [3.776, 7.486, 9.576], [0.917, 0.256, 14.188], [1.918, 2.07, 9.911], [10.016, 8.405, 8.051], [2.273, 7.023, 7.28], [2.165, 5.665, 6.382], [7.319, 7.356, 11.146], [5.89, 4.426, 8.746], [10.462, 2.546, 6.459], [2.137, 4.033, 8.452], [7.879, 7.685, 6.237], [3.981, 5.33, 11.535], [8.198, 4.75, 6.546], [9.816, 9.944, 7.55], [5.176, 10.099, 6.908], [4.969, 8.501, 7.13], [7.59, 0.715, 6.442], [3.544, 3.765, 16.713], [1.082, 4.658, 13.649], [8.616, 7.689, 7.674], [2.031, 3.648, 18.844], [0.754, 3.552, 12.476], [9.803, 8.573, 10.892], [2.608, 6.528, 8.805], [9.864, 1.801, 10.58], [9.007, 10.452, 6.225], [1.753, 2.348, 12.825], [3.508, 4.096, 10.621], [7.328, 10.23, 10.387], [2.497, 0.071, 11.974], [3.49, 7.952, 6.686], [0.144, -0.118, 15.612], [4.578, 6.523, 10.581], [8.919, 9.857, 10.493], [2.812, 6.127, 12.276], [8.546, 9.016, 5.473], [8.018, 1.73, 14.384], [6.987, 0.029, 8.825], [0.841, 7.789, 7.329], [8.214, 6.169, 5.703], [1.482, 3.083, 6.099], [5.107, 4.6, 12.407], [2.214, 0.888, 13.361], [6.249, 7.796, 6.392], [5.566, 3.624, 7.347], [2.128, 3.652, 9.984], [7.282, 6.514, 9.783], [1.008, 10.392, 9.594], [2.477, 4.132, 6.867], [10.492, 2.224, 8.042], [2.533, 7.246, 18.187], [6.64, 8.842, 10.952], [2.948, 8.683, 10.288], [7.397, 4.261, 10.932], [5.664, 2.043, 7.66], [4.088, 3.887, 6.719], [4.992, 8.235, 8.719], [1.826, 9.697, 10.822], [6.736, 4.058, 6.299], [0.964, 4.21, 11.005], [9.41, 3.754, 6.116], [3.459, 0.166, 21.928], [8.838, 0.294, 19.85], [2.046, 5.422, 22.413], [0.106, 1.147, 16.605], [2.335, 8.945, 20.196], [8.667, 1.924, 23.892], [8.669, 8.92, 23.893], [2.22, 5.678, 20.276], [0.931, 0.173, 22.127], [6.182, 3.674, 22.128], [0.609, 8.923, 23.939], [7.303, 0.093, 15.521], [9.963, 0.172, 23.52], [2.564, 2.499, 16.429], [7.633, 5.412, 20.299], [2.047, 8.922, 22.413], [2.624, 7.339, 14.69], [8.668, 5.424, 23.895], [4.679, 4.37, 15.7], [8.632, 3.709, 19.671], [7.508, 1.985, 20.281], [6.355, 9.889, 13.981], [4.517, 3.16, 17.938], [4.938, 8.901, 20.137], [3.884, 7.113, 19.821], [6.224, 1.829, 18.539], [8.71, 7.167, 21.935], [3.417, 8.92, 23.886], [8.711, 0.168, 21.936], [0.609, 1.923, 23.94], [1.29, 8.858, 18.344], [4.726, 5.3, 19.907], [1.25, 5.527, 18.493], [6.183, 0.175, 22.127], [3.458, 3.67, 21.929], [0.93, 3.672, 22.125], [4.71, 7.172, 23.514], [5.119, 7.34, 18.137], [7.299, 8.923, 22.42], [2.045, 1.923, 22.412], [7.715, 8.94, 20.257], [5.857, 1.923, 23.941], [4.181, 9.086, 15.82], [7.815, 7.306, 18.297], [-0.082, 7.208, 18.266], [4.71, 0.171, 23.513], [9.963, 3.672, 23.519], [1.158, 1.968, 18.237], [4.877, 1.896, 20.096], [0.932, 7.172, 22.126], [6.184, 7.174, 22.129], [3.736, 3.624, 19.897], [4.71, 3.672, 23.514], [5.857, 5.422, 23.942], [3.538, 0.766, 14.21], [6.39, 8.834, 18.558], [2.257, 1.665, 20.218], [7.297, 1.924, 22.419], [3.416, 1.92, 23.883], [3.418, 5.424, 23.884], [0.61, 5.421, 23.939], [9.963, 7.172, 23.518], [2.368, 0.191, 18.085], [8.912, 6.927, 19.838], [3.46, 7.168, 21.928], [5.032, 0.074, 18.24], [9.958, 2.034, 19.364], [8.708, 3.671, 21.936], [7.298, 5.423, 22.421], [5.857, 8.925, 23.94], [3.686, 0.108, 19.863], [8.217, 5.304, 16.094], [1.239, 6.719, 13.521], [6.034, 1.544, 16.305], [9.88, 4.34, 15.511], [3.877, 0.663, 16.363], [4.78, 8.696, 13.899], [7.38, 4.258, 13.654], [7.051, 8.903, 16.547], [10.047, 5.166, 19.679], [0.737, 9.076, 16.382], [8.911, 7.607, 16.472], [8.866, 7.577, 11.709], [2.664, 5.111, 16.929], [4.104, 6.745, 16.319], [9.716, 3.178, 12.835], [6.672, 3.649, 15.577], [10.27, 9.623, 19.314], [8.933, 1.317, 12.558], [5.539, 7.064, 14.656], [9.179, 9.784, 15.176], [7.607, 0.284, 18.276], [0.036, 6.313, 15.29], [0.079, 4.054, 17.346]]}, "notes_on_the_results": {"known_limit": "Where our DFT code holds a lanthanide's 4f shell in the core, it uses pslibrary's PAW files with an added f projector. That projector was set by agreement with VASP, so a repeat in VASP isn't wholly independent. "}, "run_times": ["melt and quench of 2 cells with the learned potential PET-MAD, 64 runs (166 atoms): 2,064 to 7,037 s each on 4 vCPUs (AMD EPYC, Intel Xeon).", "r²SCAN relaxation in our DFT code, 128 runs (166 atoms): 518 to 2,985 s each on 16 vCPUs (AMD EPYC, Intel Xeon).", "HSE06 single point in our DFT code, 4 runs (166 atoms): 875 to 1,582 s each on 16 vCPUs (AMD EPYC, Intel Xeon)."]}